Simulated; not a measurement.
{"formula": "Ba2BiGaO6", "space_group": "R-3m", "property": "electric field gradients and quadrupole couplings", "method": {"name": "r²SCAN", "program": "dft", "known_error": "In our tests on 74 crystals, 83 quadrupole couplings of various elements lay typically 10% from the measured ones, and within 25% four times in five, though small ones can be far off."}, "notes": ["The gradients are for atoms at rest. Vzz is the tensor's principal value of largest size. A coupling is the size of eQVzz/h, for the isotope's tabulated quadrupole moment Q (Stone, IAEA, INDC(NDS)-0833, 2021, and for Bi arXiv:2503.19488). A site's number counts its element's sites in the structure's order. The gradients are calculated with harder PAW data than usual, which can change the gradients at elements other than Bi by about a tenth.", "Spin–orbit coupling is left out, which can move the gradients at and beside Bi. In our tests it moved some heavy elements' by next to nothing, and Bi's in Bi₂Se₃ by over half."], "caution": "Some of these results are doubtful; see the notes after them.", "values": {"sites": {"Ba1": {"Vzz_1e21_V_per_m2": 5.19, "asymmetry": 0.0, "isotope": "137Ba", "quadrupole_coupling_size_MHz": 29.6, "highest_NQR_line_MHz": 14.8}, "Ba2": {"Vzz_1e21_V_per_m2": 2.12, "asymmetry": 0.0, "isotope": "137Ba", "quadrupole_coupling_size_MHz": 12.1, "highest_NQR_line_MHz": 6.05}, "Bi": {"Vzz_1e21_V_per_m2": -2.9, "asymmetry": 0.0, "Vzz_axis": "along c", "isotope": "209Bi", "quadrupole_coupling_size_MHz": 29.5, "highest_NQR_line_MHz": 4.92}, "Ga1": {"Vzz_1e21_V_per_m2": 0.44, "asymmetry": 0.0, "isotope": "69Ga", "quadrupole_coupling_size_MHz": 1.82, "highest_NQR_line_MHz": 0.911}, "Ga2": {"Vzz_1e21_V_per_m2": -1.61, "asymmetry": 0.0, "isotope": "69Ga", "quadrupole_coupling_size_MHz": 6.64, "highest_NQR_line_MHz": 3.32}, "O1": {"Vzz_1e21_V_per_m2": 7.25, "asymmetry": 0.88, "isotope": "17O", "quadrupole_coupling_size_MHz": 4.49, "highest_NQR_line_MHz": 1.21}, "O2": {"Vzz_1e21_V_per_m2": 12.9, "asymmetry": 0.0, "isotope": "17O", "quadrupole_coupling_size_MHz": 8.0, "highest_NQR_line_MHz": 2.4}}}, "structure": {"cell": {"a": 5.879, "c": 29.443}, "sites": [["Ba", "6c", 0, 0, 0.1311], ["Ba", "6c", 0, 0, 0.2851], ["Bi", "6c", 0, 0, 0.408], ["Ga", "3a", 0, 0, 0], ["Ga", "3b", 0, 0, 0.5], ["O", "18h", 0.1541, 0.8459, 0.4574], ["O", "18h", 0.1592, 0.8408, 0.0391]], "relaxed_in": "r²SCAN", "starting_structure": "a calculated one from the Alexandria database"}, "ground_state": {"method": "r²SCAN", "program": "dft", "energy_above_hull_meV_per_atom": 43, "magnetic_order": "none"}, "notes_on_the_results": {"notes": ["By Löwdin's projections, Bi's p orbital along the axis of Vzz holds 0.57 electrons, and the two across it 0.58 each on average. These counts move charge from anions to cations, so they compare only between sites with like neighbours, and to about 0.03 electron. In our tests an imbalance of under 0.2 electron followed the gradient poorly.", "Where the asymmetry is near 1, Vzz's sign and axis say little.", "The remaining notes are on the crystal's structure and ground state.", "At its size, the gap in r²SCAN is typically 20 to 40% too narrow, by our tests, and can be under half the real one."]}, "run_times": {"this_property": ["r²SCAN single point with electric field gradients (20 atoms, 196 k-points, 800 eV cutoff): 64 s on 4 vCPUs (Intel Xeon).", "r²SCAN single point (20 atoms, 196 k-points): 33 s on 4 vCPUs (Intel Xeon).", "Together these used 6.5 vCPU-minutes."]}}